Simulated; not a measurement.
{"formula": "BaLa2Cr2TiO9", "space_group": "Cmmm", "property": "electric field gradients and quadrupole couplings", "method": {"name": "r²SCAN+U (U = 1 eV on Cr and 1.4 eV on Ti)", "program": "dft", "known_error": "In our tests on 74 crystals, none a known magnet or with a U, 83 quadrupole couplings lay typically 10% from the measured ones, but small ones can be far off, and in four salts with nearly degenerate d orbitals Fe's Mössbauer splittings were mostly 1.6 to 3 times too large."}, "notes": ["The gradients are for atoms at rest. Vzz is the tensor's principal value of largest size. A coupling is the size of eQVzz/h, for the isotope's tabulated quadrupole moment Q (Stone, IAEA, INDC(NDS)-0833, 2021). A site's number counts its element's sites in the structure's order.", "The gradients are those of the magnetic state, whose order, uneven filling of the orbitals or slight distortion can give a site a gradient or an asymmetry that the structure's symmetry forbids. Where it makes a site's atoms differ, the largest is given. An NQR line leaves out the hyperfine field of that order, which would split it.", "The remaining notes are on the crystal's structure and ground state.", "In our tests on oxides, the gap in r²SCAN with a U missed measured ones by 0.5 eV on average, and was about as often too wide as too narrow.", "r²SCAN+U can choose the wrong magnetic order, or give one to a crystal that really has none."], "values": {"sites": {"Ba": {"Vzz_1e21_V_per_m2": -3.41, "asymmetry": 0.2, "isotope": "137Ba", "quadrupole_coupling_size_MHz": 19.5, "highest_NQR_line_MHz": 9.8}, "La": {"Vzz_1e21_V_per_m2": 3.17, "asymmetry": 0.68, "Vzz_axis": "along a (towards a neighbouring O)", "isotope": "139La", "quadrupole_coupling_size_MHz": 15.8, "highest_NQR_line_MHz": 3.22}, "Cr": {"Vzz_1e21_V_per_m2": 0.61, "asymmetry": 0.28, "isotope": "53Cr", "quadrupole_coupling_size_MHz": 2.22, "highest_NQR_line_MHz": 1.12}, "Ti": {"Vzz_1e21_V_per_m2": -1.43, "asymmetry": 0.24, "isotope": "49Ti", "quadrupole_coupling_size_MHz": 8.54, "highest_NQR_line_MHz": 1.82}, "O1": {"Vzz_1e21_V_per_m2": -1.95, "asymmetry": 0.66, "isotope": "17O", "quadrupole_coupling_size_MHz": 1.21, "highest_NQR_line_MHz": 0.338}, "O2": {"Vzz_1e21_V_per_m2": 4.21, "asymmetry": 0.09, "isotope": "17O", "quadrupole_coupling_size_MHz": 2.6, "highest_NQR_line_MHz": 0.78}, "O3": {"Vzz_1e21_V_per_m2": 4.27, "asymmetry": 0.28, "isotope": "17O", "quadrupole_coupling_size_MHz": 2.64, "highest_NQR_line_MHz": 0.78}, "O4": {"Vzz_1e21_V_per_m2": 2.87, "asymmetry": 0.3, "isotope": "17O", "quadrupole_coupling_size_MHz": 1.78, "highest_NQR_line_MHz": 0.524}}}, "structure": {"cell": {"a": 5.571, "b": 16.546, "c": 3.916}, "sites": [["Ba", "2a", 0, 0, 0], ["La", "4i", 0, 0.329, 0], ["Cr", "4j", 0, 0.1672, 0.5], ["Ti", "2c", 0.5, 0, 0.5], ["O", "2b", 0.5, 0, 0], ["O", "4f", 0.25, 0.25, 0.5], ["O", "4i", 0, 0.1738, 0], ["O", "8q", 0.2375, 0.4135, 0.5]], "relaxed_in": "r²SCAN+U (U = 1 eV on Cr and 1.4 eV on Ti)", "starting_structure": "a calculated one from the Materials Project"}, "ground_state": {"method": "r²SCAN+U", "program": "dft", "energy_above_hull_meV_per_atom": 19, "magnetic_order": "antiferromagnetic"}, "run_times": {"this_property": ["r²SCAN+U single point with electric field gradients (30 atoms, 120 k-points, spin-polarised): 21 s on 16 vCPUs (AMD EPYC)."]}}